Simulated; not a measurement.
{"formula": "InMo4O6", "space_group": "P4/mbm", "property": "electric field gradients and quadrupole couplings", "method": {"name": "r²SCAN+U (U = 2.7 eV on Mo)", "program": "our DFT code", "known_error": "In our tests on 74 crystals, none a known magnet or with a U, 83 quadrupole couplings lay typically 10% from the measured ones, but small ones can be far off, and in four salts with nearly degenerate d orbitals Fe's Mössbauer splittings were mostly 1.6 to 3 times too large."}, "notes": ["The gradients are for atoms at rest. Vzz is the tensor's principal value of largest size. A coupling is the size of eQVzz/h, for the isotope's tabulated quadrupole moment Q (Stone, IAEA, INDC(NDS)-0833, 2021). A site's number counts its element's sites in the structure's order.", "Spin–orbit coupling is left out, which can move the gradients at and beside In. In our tests it moved some heavy elements' by next to nothing, and Bi's in Bi₂Se₃ by over half.", "The remaining notes are on the crystal's structure and ground state.", "In r²SCAN+U, our DFT code puts Mo₂O₃, of which our lists have no measured sample, 0.2 eV per Mo below a mixture of Mo and MoO₂, with the metal at its fitted energy. VASP, whose U acts on other orbitals, puts it 0.1 eV above. So the energy of a reaction in which trivalent Mo changes its valence is unsure by a few tenths of an eV per Mo, which can bear on the energy above the hull.", "r²SCAN+U can choose the wrong magnetic order, or give one to a crystal that really has none."], "caution": "The crystal's structure or ground state is in some doubt; see the notes after the results.", "structure": {"cell": {"a": 9.75, "c": 3.051}, "sites": [["In", "2a", 0, 0, 0], ["Mo", "4g", 0.1036, 0.6036, 0], ["Mo", "4h", 0.3488, 0.8488, 0.5], ["O", "4h", 0.2014, 0.7014, 0.5], ["O", "8i", 0.0457, 0.2452, 0]], "relaxed_in": "r²SCAN+U (U = 2.7 eV on Mo)", "starting_structure": "a calculated one from the Open Quantum Materials Database"}, "values": {"sites": {"In": {"Vzz_1e21_V_per_m2": -11.6, "asymmetry": 0.08, "Vzz_axis": "along c", "isotope": "115In", "quadrupole_coupling_size_MHz": 217, "highest_NQR_line_MHz": 36.1}, "Mo1": {"Vzz_1e21_V_per_m2": 4.11, "asymmetry": 0.79, "isotope": "95Mo", "quadrupole_coupling_size_MHz": 2.19, "highest_NQR_line_MHz": 0.599}, "Mo2": {"Vzz_1e21_V_per_m2": -5.36, "asymmetry": 0.4, "isotope": "95Mo", "quadrupole_coupling_size_MHz": 2.85, "highest_NQR_line_MHz": 0.83}, "O1": {"Vzz_1e21_V_per_m2": -6.85, "asymmetry": 0.3, "isotope": "17O", "quadrupole_coupling_size_MHz": 4.24, "highest_NQR_line_MHz": 1.25}, "O2": {"Vzz_1e21_V_per_m2": -1.35, "asymmetry": 0.58, "isotope": "17O", "quadrupole_coupling_size_MHz": 0.838, "highest_NQR_line_MHz": 0.238}}}, "ground_state": {"method": "r²SCAN+U", "program": "our DFT code", "energy_above_hull_meV_per_atom": 279, "magnetic_order": "antiferromagnetic"}, "notes_on_the_results": {"notes": ["Among the atoms of In, Vzz lies along 2 different directions.", "By Löwdin's projections, In's p orbital along the axis of Vzz holds 0.62 electrons, and the two across it 0.32 each on average. These counts move charge from anions to cations, so they compare only between sites with like neighbours, and to about 0.03 electron. In our tests such counts followed large changes of a gradient, but not always those of about 10%.", "At Mo1, Mo2, O1 and O2, a coarser mesh of k-points may change the gradient by up to a quarter, or by 0.04 × 10²¹ V/m² where it is small.", "The gradients are those of the magnetic state, whose order, uneven filling of the orbitals or slight distortion can give a site a gradient or an asymmetry that the structure's symmetry forbids. Where it makes a site's atoms differ, the largest is given. Vzz runs from +3.74 to +4.11 at Mo1, from −5.36 to −5.02 at Mo2, from −6.85 to −6.39 at O1 and from −1.35 to −1.11 at O2. An NQR line leaves out the hyperfine field of that order, which would split it.", "The remaining notes are on the crystal's structure and ground state.", "The lowest calculated mixture of competing phases rests on the fitted energy of Mo, with which that metal's compounds are usually off by 0.1 eV for each of its atoms, and seldom by over 0.3. Alloys and other metal-rich compounds of Mo are left out in r²SCAN+U, and one of them might lower the mixture.", "In its magnetic order, a distortion strains the crystal by up to 0.6% and shifts atoms by up to 0.07 Å, which is averaged out in the structure that is given.", "The electrons with a U may settle in several states, and this is the lowest that a search found in this cell.", "A U works against bonds between atoms of Mo or W, and favours moments in their place. In this crystal, atoms of Mo or W have moments, and their polyhedra share edges or faces. Not all such neighbours really bond. But if these do, their moments, their couplings and the gap may be false, and a form with shorter bonds may be more stable. An oxide may also seem much more stable than it is: of 36 with such moments, the U lowered the energy above the hull in 28, and by over 100 meV per atom in 11.", "The crystal comes out as a metal with its U, which suits insulators: a U favours moments, and an order of charges or orbitals that would open a gap can be missed."]}, "run_times": {"this_property": ["Our DFT code, r²SCAN+U single point with electric field gradients (44 atoms, 216 k-points, spin-polarised): 3.6 min on 32 vCPUs (AMD EPYC).", "Our DFT code, r²SCAN+U single point with electric field gradients (44 atoms, 108 k-points, spin-polarised): 3.9 min on 16 vCPUs (AMD EPYC).", "Our DFT code, r²SCAN+U single point (44 atoms, 192 k-points, spin-polarised): 4.2 min on 32 vCPUs (AMD EPYC).", "Together these used 5.2 vCPU-hours."]}}